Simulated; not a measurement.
{"formula": "AgTaS3", "space_group": "Cmcm", "property": "quasiparticle band gap", "method": {"name": "G₀W₀ from HSE06 with the DFT code's correction for the incomplete basis, without phonons or spin–orbit coupling", "program": "The DFT code, with the basis correction from", "known_error": "In our tests on 27 compounds of Ag, G₀W₀ from HSE06 with the basis correction and the self-energy's diagonal alone missed 14 measured band gaps by 0.3 eV on average (by 11% in the median) and by 0.8 at worst, and was too wide in 13 and too narrow in 1. It lay from 0.01 eV above to 1.25 eV above the 13 measured optical gaps, which excitons can lower, and differed from them by 20% in the median. Spin–orbit coupling was included in 1 of those tests."}, "notes": ["Spin–orbit coupling on Ta can narrow the gap by tenths of an eV or more where its p or d states form a band edge, above all a degenerate one.", "Coordinates of k are in the reciprocal axes of the conventional cell.", "The remaining notes are on the crystal's structure and ground state.", "A real form can lie above another if it is made at high pressure or temperature. DFT can also misrank two forms, as r²SCAN puts rutile above anatase, and hcp Co above bcc.", "r²SCAN puts Cu's and Ag's filled d levels too high, so such a compound's gap is typically 0.6 to 1.1 eV too narrow, and can close."], "caution": "The crystal's structure or ground state is in some doubt; see the notes after the results.", "values": {"band_gap_eV": 0.55, "gap_type": "indirect", "valence_top_at": "zone-boundary point k = (0, 1, 0)", "conduction_bottom_at": "Γ", "least_direct_gap_eV": 0.93, "least_direct_gap_at": "Γ", "numerical_error_eV": 0.25, "quasiparticle_weight_at_valence_top": 0.78, "quasiparticle_weight_at_conduction_bottom": 0.78, "gap_between_the_same_states_in_HSE06_eV": 0.39, "gap_between_the_same_states_with_bare_exchange_eV": 5.4, "band_gap_with_spin_orbit_eV": null}, "structure": {"cell": {"a": 3.387, "b": 14.137, "c": 7.781}, "sites": [["Ag", "4a", 0, 0, 0], ["Ta", "4c", 0, 0.2627, 0.25], ["S", "4c", 0, 0.8962, 0.25], ["S", "8f", 0, 0.3266, 0.5707]], "relaxed_in": "r²SCAN", "starting_structure": "a calculated one from the Materials Project"}, "ground_state": {"method": "r²SCAN", "program": "dft", "energy_above_hull_meV_per_atom": 11, "band_gap_eV": 0.0, "band_gap_with_spin_orbit_eV": 0.0, "magnetic_order": "none"}, "notes_on_the_results": {"notes": ["On 80 k-points, with the screening and the empty bands cut off at 100 eV, G₀W₀'s gap is an unconverged 0.35 eV between the final edge states. Extrapolating the mesh, from 36 and 80 points, changes that by −0.01 eV. The DFT code's own correction for the incomplete basis, taken from two further runs on that finer mesh, one without it and one with it and with the program's own choice of bands and screening cutoff, changes it by +0.20 eV. The numerical error is about ±0.25 eV, mostly from the basis. The basis's share of that error isn't measured for this crystal, but is taken as 40% of the correction, and at least 0.25 eV.", "The compact d levels of Ag converge very slowly with the basis in GW, so where they form a band edge, the gap rests on the DFT code's correction for that basis, and may be off by a few tenths of an eV.", "The gap with spin–orbit coupling isn't given. The coupling's effect is taken from r²SCAN's band edges, and without a hybrid the crystal has hardly any gap.", "As is usual, this G₀W₀ takes only the self-energy's diagonal, and linearises the quasiparticle equation. The weights Z are from the runs without the basis correction.", "The DFT code gives the quasiparticle levels and their correction for the basis, and our own scripts extrapolate them in k-points and interpolate them onto a denser mesh of k-points.", "The remaining notes are on the crystal's structure and ground state.", "The crystal's relaxation began in space group Cmc2_1 with 10 atoms in the primitive cell, and ended within 0.03 Å of the higher symmetry of space group Cmcm.", "The crystal lies 11 meV per atom above another structure of this formula, one from our own calculations in space group P-1."]}, "run_times": {"this_property": ["G₀W₀@HSE06 quasiparticle energies with their ground state, 2 runs (10 atoms, 473 bands, 100 eV screening cutoff): 47 s (36 k-points) and 1.7 min (80 k-points) on 16 vCPUs (AMD EPYC).", "r²SCAN single point with band energies (10 atoms, 270 k-points, bands at 23 k-points): 19 s on 4 vCPUs (AMD EPYC).", "G₀W₀@HSE06 quasiparticle energies without the basis correction, with their ground state (10 atoms, 80 k-points, 473 bands, 100 eV screening cutoff): 15 min on 4 vCPUs (Intel Xeon).", "G₀W₀@HSE06 quasiparticle energies with the basis correction, with their ground state (10 atoms, 80 k-points, 298 bands, 100 eV screening cutoff): 11 min on 4 vCPUs (Intel Xeon).", "Together these used 2.4 vCPU-hours."]}}